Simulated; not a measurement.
{"material": "amorphous SiO₂/largely crystalline HfO₂ with an oxide layer of 50% Dy and 50% Y", "family": "dipole layers between amorphous silica and largely crystalline hafnia", "design": {"dopant": "Dy", "codopant": "Y", "share": 50}, "added_cations_1e14_per_cm2": {"Dy": 3.63, "Y": 3.63}, "method": "Learned potentials made this structure. NEP89 quenched the two films, and PET-MAD relaxed them, and then, with every mass set to 25 u, melted the middle of the stack at 5000 K, held it at 3200 K for 4.5 ps, cooled it to 1400 K in 9 ps and then to 100 K, and relaxed it. r²SCAN in our DFT code at 500 eV (PAW, Γ point, dipole correction) then relaxed it for up to 12 steps, towards 0.12 eV/Å. Atoms tagged 0 stayed where the potentials put them, and those tagged 2 moved as one body. The undoped stacks' and crystalline oxides' values were calculated beforehand in our DFT code, with the same PAW files. A threshold shift is the vacuum step of a blank, which is the same stack with a layer of HfO₂, less this stack's. The learned potential is poor for open 4f shells, so it melted Y in place of Dy, and only the DFT relaxation tells the two apart. There Dy is trivalent, with its 4f electrons held in the core, so their levels are left out of the gap.", "check_against_measurements": "This method missed its check: for six elements, differences between mean shifts were 0.32 V off, where 0.25 was allowed and predicting no change gives 0.44. That supports a large change's direction, and not its size. The other quantities are unchecked. Measured with Dy alone, in other stacks: about −0.25 V from a 1 nm cap, of which an unknown share reached the interface (Van Elshocht et al., Journal of Vacuum Science and Technology B 27, 209, 2009). Measured with Y alone, in other stacks: −0.14 V for 0.1 nm of its oxide, and −0.22 V for 0.7 nm (Zheng et al., IEEE Transactions on Electron Devices, 2022).", "limits": "There is no silicon channel, gate metal or fixed charge, and the layer was put at the interface by hand. The potentials have no explicit long-range electrostatics. PET-MAD's energies favour large dipoles more than r²SCAN's do, so it probably exaggerates differences between layers. The slab's free faces can set its gap. The melt's height is fixed by an assumed volume for each oxide, which the added thickness mostly repeats.", "note": "This is one small glass. Its step scatters from glass to glass by 0.6 to 1.2 V, depending on the layer, so only the mean of many is a prediction. A state's shares are as our DFT code divides it among the atoms, and another division would give other shares.", "caution": "Some of these results are doubtful; see the notes after them.", "zero_of_the_shifts": "The blank only adds HfO₂ to HfO₂, which should shift nothing, yet its vacuum step lies 0.26 ± 0.05 V from that of the stack with no layer, for an unknown cause. So the zero of these shifts is unsure by about that much, and those from the blank were mostly more negative than the measured ones.", "threshold_shift_of_all_cells_V": {"mean": -0.301, "standard_error": 0.07, "cells": 128, "mean_from_the_stack_with_no_layer": -0.036}, "r2SCAN": {"vacuum_step_hafnia_less_silica_eV": -1.463, "slab_gap_eV": 4.175, "highest_filled_state_shares": {"O": 0.95, "Si": 0.01, "Hf": 0.02, "Y": 0.01, "Dy": 0.01}, "lowest_empty_state_shares": {"O": 0.41, "Si": 0.0, "Hf": 0.57, "Y": 0.0, "Dy": 0.02}, "threshold_shift_V": -0.465, "largest_force_left_eV_per_angstrom": 0.088, "dopants": {"Dy": {"effective_coordination_number": 5.52, "oxygen_bond_angstrom": 2.276, "share_of_its_oxygens_on_Si": 0.15, "share_of_its_oxygens_on_Hf": 0.85}, "Y": {"effective_coordination_number": 4.82, "oxygen_bond_angstrom": 2.237, "share_of_its_oxygens_on_Si": 0.53, "share_of_its_oxygens_on_Hf": 0.63}}, "Si_O_Si_bridges": 41, "oxygens_on_one_Si": 14, "O_O_bonds": 0}, "structure_from_the_learned_potentials": {"cell_angstrom": [10.5, 10.5, 29.0], "elements": "O O O O Si O O Si Si Si O O Si O O O O Si Si O O O O O Si Si O Si O O O O O Si Si Si O Si Si Si Si O O O O O O Si O O O O O O O O O O Si Si Si O O Si O O Si O O O Si O O O O O Hf O O Hf O O O O Hf O O O O O O O Hf O Hf O Hf O O Hf O O Hf Hf Hf Hf O Hf Hf O O Hf O O Hf O O O O O O Hf Hf O Hf O O O O O Hf Hf Hf O O Hf O Hf O O Hf O O O Y O O Y O O O O Dy Dy Y O O O Dy O Dy O O Y", "tags": "10110100000110001001000101100101011111111000110110010101111011101001000121111222212212211111221112221112111221121212212121112112121222221221122211111111111111111111", "positions_angstrom": [[2.692, 6.832, 10.206], [8.428, 9.501, 7.409], [1.246, 2.415, 9.595], [0.13, 9.592, 12.452], [6.46, 1.243, 5.933], [7.492, 7.24, 12.215], [7.334, 5.438, 5.65], [0.918, 10.482, 6.447], [5.293, 10.36, 8.177], [8.407, 6.592, 6.108], [3.147, 2.494, 6.016], [9.056, 6.263, 14.213], [6.678, 8.271, 11.18], [2.041, 4.934, 5.986], [6.105, 4.55, 7.899], [6.341, 0.931, 7.525], [5.282, 0.126, 9.771], [0.314, 2.493, 8.26], [7.405, 8.448, 8.105], [1.7, 9.826, 10.224], [0.814, 1.424, 7.169], [8.409, 8.034, 5.278], [5.873, 8.886, 7.716], [4.76, 5.226, 10.086], [0.693, 5.272, 6.854], [5.882, 1.492, 10.475], [10.017, 10.345, 17.838], [3.574, 0.929, 6.061], [9.287, 2.164, 8.653], [5.343, 2.725, 9.582], [3.861, 0.274, 7.537], [5.327, 1.687, 11.963], [2.281, 0.068, 5.549], [0.5, 9.382, 9.242], [1.584, 9.949, 11.877], [0.586, 4.923, 12.155], [4.026, 6.0, 12.465], [1.172, 6.581, 9.66], [9.051, 1.249, 9.956], [7.789, 7.262, 13.815], [3.252, 7.714, 17.094], [7.872, 6.982, 7.6], [10.147, 10.115, 5.498], [5.003, 0.852, 5.263], [6.643, 9.632, 12.053], [0.187, 7.867, 9.675], [0.218, 3.897, 7.518], [8.635, 4.609, 13.894], [6.864, 0.139, 16.273], [9.927, 5.966, 6.083], [1.153, 6.205, 8.081], [5.177, 7.711, 10.869], [7.592, 0.254, 5.272], [2.631, 7.259, 15.632], [3.555, 4.084, 8.026], [7.525, 1.306, 10.45], [2.801, 9.268, 12.66], [9.67, 4.323, 12.694], [1.032, 2.218, 11.213], [6.264, 4.364, 6.268], [4.118, 6.452, 10.938], [9.684, 10.296, 9.607], [0.449, 5.516, 10.647], [4.898, 4.13, 8.94], [1.167, 5.978, 13.226], [6.743, 2.852, 5.818], [3.355, 4.049, 6.401], [1.878, 1.094, 11.991], [0.94, 9.397, 7.651], [4.732, 4.597, 5.712], [8.635, 9.6, 5.8], [7.456, 8.425, 9.744], [4.488, 9.552, 21.922], [7.499, 1.628, 13.865], [2.668, 9.17, 17.599], [8.062, 2.538, 18.043], [9.637, 4.28, 17.234], [7.257, 0.806, 23.682], [1.959, 9.551, 21.716], [0.717, 2.553, 23.304], [7.257, 7.809, 23.693], [8.915, 3.771, 15.277], [7.256, 4.302, 23.688], [4.814, 4.307, 23.73], [8.218, 1.672, 15.726], [4.813, 7.801, 23.733], [4.492, 2.555, 21.917], [8.503, 7.861, 20.097], [8.41, 0.858, 20.073], [9.691, 5.944, 18.649], [0.543, 3.512, 18.92], [5.905, 7.551, 19.859], [5.962, 2.553, 23.31], [9.735, 9.552, 21.925], [4.333, 6.263, 19.595], [5.826, 5.219, 18.893], [6.8, 2.228, 19.567], [4.815, 0.805, 23.733], [7.208, 6.062, 21.733], [5.96, 9.552, 23.314], [5.008, 8.906, 14.682], [3.331, 7.956, 20.166], [9.866, 1.584, 18.816], [0.712, 6.053, 23.306], [2.446, 2.376, 19.32], [2.095, 9.56, 19.603], [1.013, 0.891, 19.696], [3.374, 7.803, 22.201], [5.956, 6.054, 23.314], [5.239, 2.838, 18.325], [0.197, 8.496, 15.937], [8.621, 7.805, 22.215], [3.179, 4.465, 20.016], [7.206, 9.554, 21.728], [7.69, 5.992, 19.406], [4.491, 6.055, 21.914], [10.069, 4.307, 23.735], [10.168, 2.218, 16.845], [2.01, 7.806, 23.68], [6.036, 0.418, 19.082], [9.737, 6.057, 21.921], [5.962, 4.322, 17.001], [6.92, 9.191, 19.62], [3.414, 0.76, 20.099], [3.377, 4.304, 22.198], [4.874, 7.724, 17.028], [7.773, 5.217, 17.327], [1.964, 2.556, 21.716], [2.895, 6.447, 18.125], [2.01, 4.3, 23.673], [6.524, 8.696, 15.948], [3.379, 0.803, 22.199], [8.625, 4.305, 22.213], [10.07, 0.805, 23.733], [9.739, 2.557, 21.921], [0.715, 9.551, 23.306], [0.788, 8.069, 19.417], [8.627, 0.804, 22.21], [2.01, 0.801, 23.67], [8.162, 4.222, 20.134], [0.706, 6.846, 14.975], [1.961, 6.06, 21.72], [10.068, 7.801, 23.737], [7.212, 2.559, 21.727], [4.61, 10.324, 13.104], [4.765, 4.788, 15.538], [6.362, 2.703, 15.952], [4.452, 6.65, 14.416], [6.622, 6.84, 14.862], [9.688, 0.577, 14.86], [4.343, 1.316, 14.704], [0.392, 5.49, 16.307], [5.658, 2.955, 13.826], [9.728, 8.176, 17.92], [0.822, 0.255, 16.164], [1.47, 3.57, 11.972], [7.518, 8.406, 17.796], [7.121, 4.533, 13.46], [4.821, 1.18, 16.819], [9.914, 1.768, 11.279], [1.136, 5.83, 19.605], [2.646, 1.641, 17.513], [8.073, 8.754, 14.405], [8.706, 10.469, 12.99]]}, "structure_after_r2SCAN": {"cell_angstrom": [10.5, 10.5, 29.0], "elements": "O O O O Si O O Si Si Si O O Si O O O O Si Si O O O O O Si Si O Si O O O O O Si Si Si O Si Si Si Si O O O O O O Si O O O O O O O O O O Si Si Si O O Si O O Si O O O Si O O O O O Hf O O Hf O O O O Hf O O O O O O O Hf O Hf O Hf O O Hf O O Hf Hf Hf Hf O Hf Hf O O Hf O O Hf O O O O O O Hf Hf O Hf O O O O O Hf Hf Hf O O Hf O Hf O O Hf O O O Y O O Y O O O O Dy Dy Y O O O Dy O Dy O O Y", "tags": "10110100000110001001000101100101011111111000110110010101111011101001000121111222212212211111221112221112111221121212212121112112121222221221122211111111111111111111", "positions_angstrom": [[2.635, 6.865, 10.17], [8.428, 9.501, 7.409], [1.226, 2.392, 9.613], [-0.003, 9.551, 12.415], [6.46, 1.243, 5.933], [7.348, 7.285, 12.157], [7.334, 5.438, 5.65], [0.918, 10.482, 6.447], [5.293, 10.36, 8.177], [8.407, 6.592, 6.108], [3.147, 2.494, 6.016], [8.923, 6.343, 14.087], [6.557, 8.325, 11.138], [2.041, 4.934, 5.986], [6.105, 4.55, 7.899], [6.341, 0.931, 7.525], [5.247, 0.125, 9.764], [0.314, 2.493, 8.26], [7.405, 8.448, 8.105], [1.628, 9.817, 10.223], [0.814, 1.424, 7.169], [8.409, 8.034, 5.278], [5.873, 8.886, 7.716], [4.755, 5.267, 10.034], [0.693, 5.272, 6.854], [5.854, 1.491, 10.447], [10.058, 10.434, 17.725], [3.574, 0.929, 6.061], [9.287, 2.164, 8.653], [5.347, 2.724, 9.548], [3.861, 0.274, 7.537], [5.228, 1.736, 11.89], [2.281, 0.068, 5.549], [0.449, 9.364, 9.223], [1.462, 9.891, 11.87], [0.5, 4.91, 12.08], [3.921, 5.916, 12.365], [1.126, 6.579, 9.641], [9.02, 1.233, 9.928], [7.628, 7.321, 13.75], [3.036, 7.91, 16.876], [7.872, 6.982, 7.6], [10.147, 10.115, 5.498], [5.003, 0.852, 5.263], [6.507, 9.69, 12.0], [0.12, 7.851, 9.658], [0.218, 3.897, 7.518], [8.504, 4.699, 13.734], [6.716, 0.272, 16.081], [9.927, 5.966, 6.083], [1.153, 6.205, 8.081], [5.058, 7.758, 10.844], [7.592, 0.254, 5.272], [2.476, 7.414, 15.413], [3.555, 4.084, 8.026], [7.495, 1.29, 10.435], [2.664, 9.191, 12.655], [9.535, 4.382, 12.542], [0.977, 2.181, 11.222], [6.264, 4.364, 6.268], [4.054, 6.458, 10.876], [9.631, 10.278, 9.579], [0.427, 5.449, 10.556], [4.898, 4.13, 8.94], [1.068, 5.996, 13.114], [6.743, 2.852, 5.818], [3.355, 4.049, 6.401], [1.801, 1.039, 12.016], [0.94, 9.397, 7.651], [4.732, 4.597, 5.712], [8.635, 9.6, 5.8], [7.403, 8.449, 9.741], [4.317, 9.747, 21.66], [7.376, 1.764, 13.69], [2.437, 9.375, 17.324], [7.953, 2.693, 17.796], [9.491, 4.417, 17.057], [7.086, 1.001, 23.42], [1.788, 9.745, 21.454], [0.546, 2.747, 23.042], [7.085, 8.003, 23.431], [8.812, 3.871, 15.108], [7.085, 4.496, 23.426], [4.642, 4.501, 23.468], [8.07, 1.808, 15.544], [4.642, 7.995, 23.471], [4.321, 2.749, 21.655], [8.341, 8.059, 19.854], [8.252, 1.025, 19.82], [9.496, 6.102, 18.465], [0.376, 3.676, 18.694], [5.728, 7.768, 19.673], [5.791, 2.748, 23.048], [9.564, 9.747, 21.663], [4.148, 6.517, 19.305], [5.637, 5.503, 18.568], [6.684, 2.431, 19.321], [4.644, 1.0, 23.471], [7.037, 6.256, 21.471], [5.789, 9.747, 23.052], [4.832, 9.004, 14.545], [3.149, 8.197, 19.895], [9.751, 1.717, 18.588], [0.54, 6.248, 23.044], [2.289, 2.586, 19.111], [1.846, 9.769, 19.34], [0.851, 1.126, 19.581], [3.203, 7.997, 21.94], [5.785, 6.248, 23.052], [5.128, 3.055, 18.125], [0.056, 8.635, 15.718], [8.45, 7.999, 21.953], [3.018, 4.662, 19.754], [7.035, 9.749, 21.467], [7.498, 6.196, 19.155], [4.32, 6.25, 21.652], [9.898, 4.501, 23.473], [10.051, 2.312, 16.641], [1.839, 8.001, 23.418], [5.893, 0.61, 18.796], [9.566, 6.251, 21.659], [5.818, 4.515, 16.754], [6.753, 9.387, 19.389], [3.25, 0.941, 19.84], [3.206, 4.499, 21.936], [4.662, 7.909, 16.94], [7.641, 5.356, 17.087], [1.792, 2.75, 21.454], [2.641, 6.654, 17.894], [1.839, 4.494, 23.411], [6.351, 8.835, 15.794], [3.208, 0.998, 21.937], [8.454, 4.5, 21.951], [9.899, 0.999, 23.471], [9.568, 2.751, 21.659], [0.544, 9.745, 23.044], [0.612, 8.214, 19.206], [8.456, 0.999, 21.948], [1.839, 0.996, 23.408], [7.913, 4.387, 19.859], [0.554, 6.979, 14.789], [1.79, 6.254, 21.458], [9.897, 7.996, 23.475], [7.041, 2.753, 21.465], [4.424, 10.418, 12.988], [4.572, 4.908, 15.32], [6.204, 2.843, 15.771], [4.272, 6.776, 14.226], [6.449, 6.923, 14.793], [9.512, 0.65, 14.73], [4.198, 1.415, 14.56], [0.238, 5.687, 16.177], [5.482, 3.086, 13.676], [9.582, 8.295, 17.679], [0.731, 0.39, 15.953], [1.364, 3.531, 12.008], [7.367, 8.518, 17.594], [6.985, 4.648, 13.331], [4.684, 1.35, 16.686], [9.865, 1.732, 11.268], [0.968, 6.002, 19.363], [2.483, 1.812, 17.318], [7.918, 8.821, 14.316], [8.564, 10.536, 12.882]]}, "notes_on_the_results": {"known_limit": "Where our DFT code holds a lanthanide's 4f shell in the core, it uses pslibrary's PAW files with an added f projector. That projector was set by agreement with VASP, so a repeat in VASP isn't wholly independent. "}, "run_times": ["melt and quench of 2 cells with the learned potential PET-MAD, 64 runs (164 atoms): 2,441 to 5,552 s each on 4 vCPUs (AMD EPYC, Intel Xeon).", "r²SCAN relaxation in our DFT code, 128 runs (164 atoms): 108 to 2,228 s each on 16 vCPUs (AMD EPYC, Intel Xeon).", "HSE06 single point in our DFT code, 4 runs (164 atoms): 458 to 1,429 s each on 16 vCPUs (AMD EPYC, Intel Xeon)."]}